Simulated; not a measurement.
{"formula": "K3Ba2PuO6", "space_group": "C2/m", "property": "relaxed structure and formation energy", "method": {"name": "r²SCAN+U (U = 1 eV on Pu)", "program": "dft", "known_error": "On 18 oxides and halides of Np and Pu in our tests, each left out of the fit of its elements' energies, it missed measured formation enthalpies by 0.04 eV per atom on average, but, partly against estimated enthalpies, it put some halides 0.05 to 0.27 too low."}, "notes": ["A learned potential took the relaxation's first steps, and DFT finished it. No distortion of lower symmetry was looked for, except any that an order of spins or orbitals brings, so the crystal may be unstable against one.", "The values with spin–orbit coupling rest on a further run, with no atom moved and the spins started along c. All the others leave it out.", "The hull is built from a list of measured and predicted phases of these elements, in the same method. Most of those were relaxed by a learned potential and then loosely by DFT, which in a few left the potential's cell as it was.", "The energies of the metals with a U, and of O₂, F₂ and Cl₂, each have a shift that is fitted to measured formation enthalpies.", "The density takes Pu's mass number as 244.", "A label such as K1 counts that element's sites, in the structure's order.", "The formation energy is relative to bcc K, bcc Ba, Pu's fitted energy and O₂'s fitted energy.", "Our list of phases has no other structure of this formula, so none was compared.", "The moments on plutonium are the spins alone, without the orbital moment, which opposes the spin and is usually as large or larger. The real moments on plutonium, and their order, may be quite different, or they may vanish.", "Plutonium has no stable isotope, so this crystal is radioactive.", "The formation energy isn't corrected for spin–orbit coupling.", "In our tests on NpO₂ and PuO₂, the gap in r²SCAN+U was 0.9 to 1.4 eV too narrow (against the measured gaps in McCleskey et al., J. Appl. Phys. 113, 013515, 2013).", "r²SCAN+U can choose the wrong magnetic order, or give one to a crystal that really has none."], "caution": "Some of these results are doubtful; see the notes after them.", "structure": {"cell": {"a": 6.556, "b": 11.393, "c": 6.549, "beta": 109.71}, "sites": [["K", "2a", 0, 0, 0], ["K", "4g", 0, 0.3419, 0], ["Ba", "4h", 0, 0.1673, 0.5], ["Pu", "2d", 0, 0.5, 0.5], ["O", "4i", 0.2878, 0, 0.6929], ["O", "8j", 0.2035, 0.3623, 0.6983]], "relaxed_in": "r²SCAN+U (U = 1 eV on Pu)", "before_relaxation": {"source": "a calculated one from the Alexandria database", "space_group": "C2/m", "cell": {"a": 6.606, "b": 11.503, "c": 6.649, "beta": 109.45}, "sites": [["K", "2a", 0, 0, 0], ["K", "4g", 0, 0.3451, 0], ["Ba", "4h", 0, 0.1676, 0.5], ["Pu", "2d", 0, 0.5, 0.5], ["O", "4i", 0.2882, 0, 0.6914], ["O", "8j", 0.2018, 0.3635, 0.697]]}}, "values": {"formation_energy_eV_per_atom": -2.551, "energy_above_hull_meV_per_atom": 0, "band_gap_eV": 1.87, "gap_is_direct": true, "least_direct_gap_eV": 1.87, "density_g_per_cm3": 5.28, "volume_Å3_per_atom": 19.19, "magnetic_order": "ferromagnetic", "kind_of_order_is_decided_in_this_method": false, "net_moment_μB_per_formula_unit": 3.0, "band_gap_with_spin_orbit_eV": 1.89, "dimensions_of_bonding": 3, "is_polar": false, "nearest_neighbours_Å": {"Pu–O": 2.17, "Ba–O": 2.68, "K–O": 2.71}, "neighbours": {"K1": "6 O (4 at 2.75 and 2 at 3.19 Å) [KO₆ octahedron, uneven bonds, angles 70 to 110°]", "K2": "6 O (2 at 2.71, 2 at 2.74 and 2 at 3.24 Å) [KO₆ octahedron, uneven bonds, angles 70 to 103°]", "Ba": "6 O (2 at 2.68, 2 at 2.69 and 2 at 2.70 Å)", "Pu": "6 O (2 at 2.17 and 4 at 2.18 Å) [PuO₆ octahedron]", "O1": "1 Pu at 2.17 Å, 2 Ba at 2.68 Å and 3 K (2 at 2.71 and 1 at 3.19 Å)", "O2": "1 Pu at 2.18 Å, 2 Ba at 2.69 and 2.70 Å and 3 K (1 at 2.74, 1 at 2.75 and 1 at 3.24 Å)"}, "shortest_distances_of_other_pairs_Å": {"K–K": 3.6, "K–Pu": 3.74, "K–Ba": 3.77, "Ba–Ba": 3.78, "Ba–Pu": 3.79}, "lowest_mixture_of_other_formulas": [{"formula": "K3PuO4", "space_group": "Cmmm", "share_of_atoms": 0.667, "formation_energy_eV_per_atom": -2.356, "structure_is_from": "OQMD"}, {"formula": "BaO", "space_group": "Fm-3m", "share_of_atoms": 0.333, "formation_energy_eV_per_atom": -2.833, "structure_is_from": "the Materials Project"}], "energy_above_that_mixture_meV_per_atom": -36}, "notes_on_the_results": {"notes": ["The lowest orders that were compared lie within 1 meV per magnetic atom of each other, so in this method the crystal would order only below about 10 K, if at all, unless other pairs of spins couple more strongly.", "Through its 6 O, Ba shares edges with 3 Ba and 3 Pu. Through its 6 O, Pu shares edges with 6 Ba. That count leaves out K.", "The relaxed crystal is itself among the listed phases, one from Alexandria.", "The magnetic order is undecided, since the lowest states are too close to rank with confidence.", "Occupations of the f shells' natural orbitals, out of 1 for each spin, with U = 1 eV on Pu: Pu, majority 0.99 × 3, 0.32, 0.31 × 2, 0.00 and minority 0.21, 0.19 × 2, 0.08, 0.07 × 2, 0.00. These 5f orbitals are found without spin–orbit coupling, which would mix them, so the real states are combinations of them.", "The electrons with a U may settle in several states, and this is the lowest that a search found in this cell.", "The band gap is direct, at the zone-boundary point k = (0.5, 0.5, −0.5). Both edges of the gap belong to the majority spin. The conduction bands are as low at the zone-boundary point k = (0, 1, 0.5), to within 0.01 eV. Here k is in the reciprocal axes of the conventional cell."]}, "run_times": {"relaxation_and_ground_state": ["The learned potential PET-OMat, first guess at the structure, which DFT may not use (12 atoms): 12 s on 4 vCPUs (AMD EPYC).", "r²SCAN+U single point, 11 runs: from 9 s (12 atoms, 36 k-points, light settings) to 48 s (24 atoms, 20 k-points, spin-polarised, light settings) on 4 vCPUs, summing to 4.4 min.", "r²SCAN+U single point, 5 runs (spin-polarised): from 13 s (12 atoms, 36 k-points) to 51 s (24 atoms, 96 k-points) on 16 vCPUs, summing to 2.2 min.", "r²SCAN+U search for the lowest filling of the orbitals, 2 runs (12 atoms, 18 k-points, spin-polarised, light settings): 26 to 85 s each on 4 vCPUs.", "r²SCAN+U relaxation (12 atoms, 36 k-points, spin-polarised, 6 steps): 51 s on 16 vCPUs (Intel Xeon).", "r²SCAN+U single point with band energies, 2 runs (12 atoms, 192 k-points, spin-polarised): 41 s (bands at 65 k-points) and 48 s (bands at 120 k-points) on 16 vCPUs (Intel Xeon).", "r²SCAN+U single point with band energies (12 atoms, 3×3×3 k-mesh, bands at 16 k-points, spin-polarised): 42 s on 4 vCPUs (Intel Xeon).", "r²SCAN+U+SOC single point with band energies (12 atoms, 3×3×3 k-mesh, bands at 16 k-points): 67 s on 16 vCPUs (Intel Xeon).", "Together these used 2.0 vCPU-hours."]}}